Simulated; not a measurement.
{"formula": "CaPtAl4Ge2", "space_group": "R-3m", "property": "optical response and colour of a metal", "method": {"name": "r²SCAN", "program": "dft", "known_error": "In our tests on 21 metals, its reflectance near 633 nm missed the measured one by 4 percentage points in the median, but by 19 to 28 in copper, TiN and AuAl₂, and in an earlier test by 38 in VN."}, "notes": ["The spectrum is that of independent particles, without local fields or spin–orbit coupling. The free electrons' damping isn't calculated, but taken as 0.1 eV. The transitions between bands are smeared by 0.1 eV, and their lifetimes, which would smooth peaks and dips, are left out.", "A reflectance is a flat surface's at normal incidence, and the colour is that of its mirror reflection in daylight. They and ε are means over polarisations. The film is free-standing and has that mean ε, and the sunlight is AM1.5G. The sphere is far smaller than the wavelength, and a value for a range is a mean over photon energy. The dip is the lowest clear local minimum from 390 to 750 nm, and its place is only rough.", "The lowest plasmon is taken as the first energy at which ε₁ rises through zero with an ε₂ under 2, or under 5 if that zero is sharp. The strongest peak of energy loss can lie far higher. Over 8 eV ε₁ often grazes zero, so the plasmon can be many eV wide, and another zero could have counted. Its energy hasn't been tested against measurement."], "values": {"unscreened_plasma_energy_of_free_electrons_eV": 3.87, "least_unscreened_plasma_energy_over_polarisations_eV": 3.08, "polarisation_of_plasmon_and_onset": "across c", "lowest_plasmon_eV": 15.64, "interband_onset_eV": null, "reflectance_percent": {"450 nm": 46, "550 nm": 41, "633 nm": 39, "650 nm": 41}, "permittivity_at_633_nm": {"ε1": 5.5, "ε2": 13}, "dip_in_reflectance": {"wavelength_nm": 610, "reflectance_percent": 37}, "interband_ε2": {"0.5 eV": 35, "0.75 eV": 16, "1 eV": 11, "1.25 eV": 7.9, "1.5 eV": 12, "2 eV": 12, "3 eV": 16, "5 eV": 9.4}, "colour_CIELAB": {"L*": 70, "a*": -1, "b*": -5, "C*": 5}, "sunlight_absorbed_by_an_opaque_piece_percent": 53, "daylight_through_a_10_nm_film_percent": 34, "width_of_hyperbolic_range_eV": 0.0, "absorption_of_a_small_sphere_in_water_um2_per_um3": {"400 to 700 nm": 11, "700 to 1350 nm": 7.9}, "mean_interband_ε2_from_800_to_2500_nm": 14}, "structure": {"cell": {"a": 4.144, "c": 32.016}, "sites": [["Ca", "3a", 0, 0, 0], ["Pt", "3b", 0, 0, 0.5], ["Al", "6c", 0, 0, 0.194], ["Al", "6c", 0, 0, 0.42], ["Ge", "6c", 0, 0, 0.2747]], "relaxed_in": "r²SCAN", "starting_structure": "a guess, made by putting other elements into another crystal's structure, and relaxing or resizing it with learned potentials"}, "ground_state": {"method": "r²SCAN", "program": "dft", "energy_above_hull_meV_per_atom": 0, "magnetic_order": "none"}, "notes_on_the_results": {"notes": ["The free electrons' plasma energy is 3.87 eV (4.2 across c and 3.1 along c). The plasmon is given for light polarised across c, where the crystal conducts best. That polarisation's ε₁ first rises through zero at 1.27 eV, but with an ε₂ of 9.1 that is too damped to count as a plasmon. The lowest zero that is sharp, or has little loss, is the plasmon at 15.64 eV.", "Up to 8 eV, the mean ε₂ of the transitions between bands has local peaks of 16 at 1.8 eV and 18 at 3.2 eV. For light polarised across c, the ε₂ of the transitions between bands is already over 1 at 0.3 eV, the lowest energy that is looked at, so no onset is given. A clear window, in which it stays under 1 just above the plasmon, is looked for only where the plasmon lies under 5 eV.", "At 633 nm, by axis, ε is 5.2 + 8.6i across c and 6.1 + 21i along c. Depending on the polarisation, it reflects 33% across c and 50% along c, a contrast of 17 points.", "Between 0.5 and 5 eV, a small sphere of it in water absorbs with its most prominent peak at 1.20 eV, where its cross-section for each volume is 10 μm² per μm³ and ε is −2.6 + 8.9i for the polarisation that absorbs most. By 5 eV that cross-section has risen further, to 56. The sphere's plasmon needs ε₁ near −3.5 and a small ε₂.", "From 0.85 eV to 1.26 eV, ε₁ is negative for one polarisation and positive for another, and that is the widest of several such stretches. But to count as hyperbolic it has to be larger in size than ε₂ in both, and no such range is 0.05 eV wide. Within that stretch it comes nearest at 1.04 eV, where ε is −9.5 + 14i across c and 8.0 + 7.6i along c."]}, "run_times": {"this_property": ["r²SCAN single point with independent-particle optics (8 atoms, 432 k-points, 57 empty bands): 9.7 min on 4 vCPUs (AMD EPYC)."]}}